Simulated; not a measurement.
{"formula": "Y5Os4Si14", "space_group": "P2_1/c", "property": "orbital make-up of the electronic states", "method": {"name": "r²SCAN, with Löwdin's projections of the states", "program": "our DFT code", "known_error": "In our tests on 61 crystals, our DFT code and VASP agreed within 0.05 eV on a centre and 1 point on a share nine times in ten, but another choice of orbitals often changes a share by 10 to 60% of itself, and typically moves a centre by 0.1 eV, or by 0.3 for an early metal's d and 0.7 for a metal's p."}, "notes": ["Our DFT code projects the states on free atoms' orbitals, made orthogonal by Löwdin's method, and our own script averages over energy, so counts and shares are approximate.", "A shell's centre is the mean energy of the middle 80% of its filled states, over all its element's atoms, and its marks are the means around their 10% and 90% points. Its count includes its share of the bonds, so a formally empty shell has one too.", "Energies are from the Fermi level, and states are counted down to −12 eV, or −17 for Y 4d and Si 3p. A shell may have gaps between its marks, so its centre is a mean and needn't be a level. Weight in a distant band can pull a mark far out, and the centre too.", "Densities of states are of both spins, and are converged to about 5%, except beside narrow peaks and in dips. Those at the Fermi level are averaged over about 0.1 eV, so beside a steep edge they take in its tail.", "The rest of the states lies in shells that aren't named, such as most elements' outer s, or in no orbital, as between the atoms. Most metals' empty p shells aren't projected on, so their neighbours' counts and shares take in part of that weight.", "The d shell of Y is wide enough to take in part of the neighbours' states, so its weight in the filled states and at the Fermi level can be too high.", "These states are calculated without spin–orbit coupling, which would split Os 5d."], "values": {"filled_shells": {"Y 4d": {"electrons_per_atom": 2.2, "centre_eV": -2.9, "lower_mark_eV": -8.0, "upper_mark_eV": -0.5}, "Os 5d": {"electrons_per_atom": 7.3, "centre_eV": -3.0, "lower_mark_eV": -5.9, "upper_mark_eV": -1.0}, "Si 3p": {"electrons_per_atom": 2.8, "centre_eV": -3.63, "lower_mark_eV": -8.1, "upper_mark_eV": -1.0}}, "states_at_the_fermi_level_per_eV_per_atom": 0.32, "mean_states_per_eV_per_atom_in_ranges_from_the_fermi_level": {"−1.5 to 0 eV": 0.51, "−0.3 to 0 eV": 0.37, "0 to 0.3 eV": 0.26, "0 to 1.5 eV": 0.24}, "shares_at_the_fermi_level_percent": {"Si 3p": 35, "Y 4d": 30, "Os 5d": 25, "the rest": 11}, "states_at_the_fermi_level_per_eV_per_atom_of_its_element": {"Y 4d": 0.44, "Os 5d": 0.46, "Si 3p": 0.19}}, "structure": {"cell": {"a": 12.82, "b": 8.031, "c": 7.931, "beta": 98.49}, "sites": [["Y", "2a", 0, 0, 0], ["Y", "4e", 0.3624, 0.2452, 0.3421], ["Y", "4e", 0.3637, 0.7487, 0.3369], ["Os", "4e", 0.0005, 0.6267, 0.8707], ["Os", "4e", 0.2528, 0.5, 0.5599], ["Si", "4e", 0.0003, 0.6665, 0.1651], ["Si", "4e", 0.1777, 0.0067, 0.7618], ["Si", "4e", 0.1775, 0.2209, 0.5495], ["Si", "4e", 0.1777, 0.5063, 0.8225], ["Si", "4e", 0.178, 0.7205, 0.0366], ["Si", "4e", 0.4398, 0.5004, 0.6061], ["Si", "4e", 0.4491, 0.0002, 0.6145]], "relaxed_in": "r²SCAN", "starting_structure": "a calculated one from the Materials Project"}, "ground_state": {"method": "r²SCAN", "program": "our DFT code", "energy_above_hull_meV_per_atom": 0, "magnetic_order": "none"}, "notes_on_the_results": {"notes": ["Within 1.5 eV of the Fermi level the density of states, per eV and atom and averaged over about 0.1 eV, is highest (0.67) at −1.20 eV. Within 1.5 eV of the Fermi level it is lowest (0.10) at +0.60 eV."]}, "run_times": {"this_property": ["Our DFT code, r²SCAN single point with density of states (46 atoms, 75 k-points, 432-point k-mesh for the density of states): 6.0 min on 16 vCPUs (AMD EPYC)."]}}